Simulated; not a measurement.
{"formula": "Mg6Ni16As7", "space_group": "Fm-3m", "property": "relaxed structure and formation energy", "method": {"name": "r²SCAN", "program": "dft", "known_error": "On compounds other than oxides and halides in our tests, it missed measured formation enthalpies by 0.06 eV per atom and volumes by 1.6% on average. Its competing phases and elements may have used any of our builds. Put on one zero, their energies agreed within 0.13 meV per atom in nine of ten, but about one magnetic run in fifty ended in another state."}, "notes": ["A learned potential took the relaxation's first steps, and DFT finished it. No distortion of lower symmetry was looked for, except any that an order of spins or orbitals brings, so the crystal may be unstable against one.", "The hull is built from a list of measured and predicted phases of these elements, in the same method. Most of those were relaxed by a learned potential and then loosely by DFT, which in a few left the potential's cell as it was.", "In our tests the cohesive energies of 22 transition metals missed by 0.4 eV per atom on average, and a compound carries its elements' errors in proportion.", "The states at the Fermi level are averaged over about 0.1 eV.", "A label such as Ni1 counts that element's sites, in the structure's order.", "The formation energy is relative to hcp Mg, ferromagnetic fcc Ni and black As (not its usual form).", "Our list of phases has no other structure of this formula, so none was compared."], "structure": {"cell": {"a": 11.432}, "sites": [["Mg", "24e", 0.2999, 0, 0], ["Ni", "32f", 0.1183, 0.1183, 0.1183], ["Ni", "32f", 0.332, 0.332, 0.332], ["As", "4a", 0, 0, 0], ["As", "24d", 0, 0.25, 0.25]], "relaxed_in": "r²SCAN", "before_relaxation": {"source": "a calculated one from the Materials Project", "space_group": "Fm-3m", "cell": {"a": 11.43}, "sites": [["Mg", "24e", 0.3, 0, 0], ["Ni", "32f", 0.1184, 0.1184, 0.1184], ["Ni", "32f", 0.3321, 0.3321, 0.3321], ["As", "4a", 0, 0, 0], ["As", "24d", 0, 0.25, 0.25]]}}, "values": {"formation_energy_eV_per_atom": -0.344, "energy_above_hull_meV_per_atom": 8, "cohesive_energy_eV_per_atom": 3.96, "band_gap_eV": 0.0, "states_at_fermi_level_per_eV_per_atom": 0.42, "unenhanced_sommerfeld_coefficient_mJ_per_K2_per_mol_of_atoms": 1.0, "density_g_per_cm3": 7.16, "volume_Å3_per_atom": 12.88, "magnetic_order": "none", "dimensions_of_bonding": 3, "is_polar": false, "nearest_neighbours_Å": {"Ni–As": 2.33, "Mg–Ni": 2.74}, "neighbours": {"Mg": "8 Ni (4 at 2.74 and 4 at 2.82 Å), 4 As at 2.91 Å and 4 Mg at 3.23 Å [1 more As at 3.43 Å]", "Ni1": "4 As (1 at 2.34 and 3 at 2.52 Å), 6 Ni (3 at 2.57 and 3 at 2.70 Å) and 3 Mg at 2.82 Å [NiAs₄ tetrahedron]", "Ni2": "3 As at 2.33 Å, 6 Ni (3 at 2.57 and 3 at 2.65 Å) and 3 Mg at 2.74 Å", "As1": "8 Ni at 2.34 Å [AsNi₈ cube]", "As2": "8 Ni (4 at 2.33 and 4 at 2.52 Å) and 4 Mg at 2.91 Å [AsNi₈Mg₄ icosahedron]"}, "lowest_mixture_of_other_formulas": [{"formula": "Ni12As5", "space_group": "I4/m", "share_of_atoms": 0.352, "formation_energy_eV_per_atom": -0.224, "structure_is_by_analogy": true}, {"formula": "Mg3As2", "space_group": "Ia-3", "share_of_atoms": 0.345, "formation_energy_eV_per_atom": -0.794, "structure_is_from": "the Materials Project"}, {"formula": "Ni", "share_of_atoms": 0.303}], "energy_above_that_mixture_meV_per_atom": 8}, "notes_on_the_results": {"notes": ["Through its 4 As, Mg shares edges with 8 Ni, and corners with 12 Mg (Mg–As–Mg 67 to 180°) and 16 Ni. Through its 4 As, Ni1 shares edges with 3 Mg and 6 Ni, and corners with 6 Mg and 16 Ni (Ni–As–Ni 109 to 180°). Through its 3 As, Ni2 shares edges with 3 Mg and 3 Ni, and corners with 6 Mg and 15 Ni (Ni–As–Ni 69 to 180°).", "The relaxed crystal is itself among the listed phases, one from the Materials Project, and the Materials Project or the COD lists a sample in its space group.", "No lower state came from starting with parallel spins."]}, "run_times": {"relaxation_and_ground_state": ["r²SCAN single point, 3 runs (29 atoms): from 19 s (5×5×5 k-mesh, light settings) to 34 s (3×3×3 k-mesh, spin-polarised) on 4 vCPUs (AMD EPYC), summing to 86 s.", "r²SCAN single point, 2 runs (29 atoms, 5×5×5 k-mesh, spin-polarised, light settings): 14 to 21 s each on 16 vCPUs (AMD EPYC).", "r²SCAN relaxation (29 atoms, 5×5×5 k-mesh, 5 steps): 15 s on 16 vCPUs (AMD EPYC).", "r²SCAN single point with band energies (29 atoms, 5×5×5 k-mesh, bands at 29 k-points): 18 s on 16 vCPUs (AMD EPYC).", "Together these used 24 vCPU-minutes."]}}